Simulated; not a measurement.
{"property": "XPS core-level shifts at a defect", "host": "germanium", "formula": "Ge", "space_group": "Fd-3m", "defect": "In on a site of Ge next to S on a site of Ge", "symbol": "In_Ge–S_Ge(+1)", "charge": 1, "series": ["Core-level shifts of In in germanium", "Core-level shifts of S in germanium", "Core-level shifts of the host's atoms around a guest on a site of Ge next to S on a site of Ge in germanium"], "method": "Every value is calculated by DFT, and not measured, in the plane-wave PAW program VASP 6.6.1. The cell has 216 sites, on the measured lattice (at 298 K, doi:10.1107/S0021889875010965), with one mean-value k-point, a cutoff of 410 eV, a finer grid for the density than usual and the PAW files Ge_GW, In_d and S_GW. The Ge that gets a hole has Ge_d_GW instead, whose d shell is in the valence, both with the hole and without, but not in the relaxation or the table of atoms. The start is the lowest state of this charge in an earlier search of many sites, shapes and spins, in r²SCAN and HSE06. Its relaxation is in the meta-GGA r²SCAN, as a closed shell. That state's bonds, charges and core levels are used to choose at most three atoms, within 5.5 Å of the defect. On that structure, r²SCAN, the screened hybrid HSE06 and the GGA PBEsol give each one's binding energy as the difference of two total energies (ΔSCF), without and with a whole core hole. Its electron leaves the cell, the valence electrons relax, and the atoms and the other core electrons are held. The hole has no spin, and there is no spin–orbit coupling. Such an energy holds a constant of the PAW file, so only its shift is given, from a reference in the same supercell. Our own code aligns each cell with the perfect one by its far atoms' core levels, and takes out the potential of a charged defect's images, as Kumagai and Oba's point charges (Phys. Rev. B 89, 195205) in the crystal's calculated static permittivity. Bader charges are from critic2, with the smooth valence density summed in the whole density's basins, so they can differ from all-electron ones. The warm-ups start from neutral atoms' density, which in a charged cell draws a harmless warning from VASP's mixer (BRMIX).", "definitions": "A positive shift is to a higher binding energy. It's that between two peaks of one sample, with one Fermi level, in the limit of few defects. A defect that moves the Fermi level also moves all the peaks together, which isn't counted. A charged defect's own potential is counted, with no screening by free carriers or by a nearby defect of the other sign. The initial-state part is from the Kohn–Sham core level in the ground state, and the screening part is the rest, which is negative where the electrons screen the hole better than at the reference. The final state is the one that an SCF with a closed shell reached, and there are no satellites, widths or intensities. Few atoms lie beside a dilute defect, so a shift doesn't show that its peak could be seen. A small v is a vacancy.", "lab_check": "This method missed its lab check, whose mark was a mean miss of 25%. On 36 shifts of a host's atom with one or two known bonds changed, r²SCAN's mean miss was 0.63 eV, or 56% of the measured shifts' mean size (59% in HSE06 and 52% in PBEsol). Of the 34 that were measured at 0.3 eV or more, it gave 33 the right sign and 1 almost no shift, but it gave the smaller shift of Si–H in silicon the wrong sign. All are lines of O, C, Si, Ge or As, so no metal's line was checked, and none was measured at a lone defect in a bulk crystal. They are of the same bond at a surface, at an interface or in a film, where its strain, screening and charge differ. Our shift was too large in 13 of the 14 where our defect was charged (mostly O–H), and too small in 15 of the 22 where it was neutral. On 6 shifts between two forms of a guest, mostly in heavily doped or implanted samples, r²SCAN's mean miss was 2.55 eV (89%), with every sign right. Most of that miss is from two shifts in SiO₂ between forms of opposite charge, which it made about 2.5 times too large.", "known_error": "In our tests in r²SCAN, a cell about twice as large moved 35 shifts at 16 charged defects by a mean 0.02 eV (1.5% of their mean size) and at most 0.08, and 12 shifts at 6 neutral ones by a mean 0.04 eV (6%) and at most 0.15, at a deep defect in silicon. A cutoff of 600 eV with harder PAW files for the light elements moved 20 shifts by a mean 0.01 eV (0.7%). Like atoms' core levels in the perfect cells differ by up to 0.04 eV, and mostly by under 0.01, so a shift of under 0.1 eV means little. Searching 61 defects again, with three times the random moves, found a lower state at 7 of their 183 stable charges (4%).", "notes": ["With one k-point, atoms that should be alike beside a deep defect in silicon can differ in their places and shifts, and the most shifted of them is the one given. This host's narrow gap probably gives it the same error.", "In our tests on a few gas molecules, the frozen core of this PAW file for S made S 2p shifts about 6% larger than all-electron ΔSCF's in PySCF."], "lines": [{"line": "In 3d", "atom": "In1", "which": "the defect's own In", "neighbours_in_r²SCAN": "3 Ge at 2.56 Å and 1 S at 2.68 Å", "Bader_charge_in_r²SCAN_e": 0.54, "against": "the line of In_Ge(-1) in the same crystal", "note": "With the hole the lowest empty level lies only 0.19 eV in PBEsol above the highest filled one, at this k-point. So some charge may have fallen towards that hole, or another final state may lie close by, and this shift is less sure.", "shift_eV": {"r²SCAN": 1.0, "HSE06": 1.02, "PBEsol": 0.89}, "agreement_between_methods": "The three methods agree on the sign. They span 0.13 eV, or 13% of their mean size.", "parts_in_r²SCAN_eV": {"initial_state": 0.87, "screening": 0.13}, "alignment_and_images_included_in_r²SCAN_eV": 0.3, "reference_sites_in_r²SCAN": [{"neighbours": "4 Ge at 2.55 to 2.56 Å", "Bader_charge_e": 0.38}]}, {"line": "S 2p", "atom": "S2", "which": "the defect's own S", "neighbours_in_r²SCAN": "3 Ge at 2.46 to 2.47 Å and 1 In at 2.68 Å", "Bader_charge_in_r²SCAN_e": -0.81, "against": "the line of S_Ge(0) in the same crystal", "note": "With the hole the far atoms feel only part of the charge that they do of a hole in the perfect crystal (73% in r²SCAN). So some charge may have fallen towards that hole, or another final state may lie close by, and this shift is less sure.", "shift_eV": {"r²SCAN": 0.82, "HSE06": 0.86}, "no_value": {"PBEsol": "With the core hole, the far atoms feel about half of the usual charge or less, by a rough test of ours. So unless a filled defect level is only polarised, the valence band may have given the defect much of an electron, leaving a hole spread over the cell, whose energy this cell can't give."}, "agreement_between_methods": "The two methods agree on the sign. They span 0.04 eV, or 5% of their mean size.", "parts_in_r²SCAN_eV": {"initial_state": 0.85, "screening": -0.03}, "alignment_and_images_included_in_r²SCAN_eV": 0.17, "reference_sites_in_r²SCAN": [{"neighbours": "3 Ge at 2.38 Å", "Bader_charge_e": -0.79}]}, {"line": "Ge 2p", "atom": "Ge4", "which": "the Ge whose bonds the defect changes most, or one of several such, which is on or near a site of its own, 2.5 Å from the nearest part of the defect", "neighbours_in_r²SCAN": "3 Ge at 2.45 to 2.47 Å and 1 S at 2.47 Å", "Bader_charge_in_r²SCAN_e": 0.23, "against": "the line of Ge in the perfect crystal", "note": "With the hole the lowest empty level lies only 0.10 eV in r²SCAN above the highest filled one, at this k-point, and the far atoms feel only part of the charge that they do of a hole in the perfect crystal (67% in r²SCAN and 74% in HSE06). So some charge may have fallen towards that hole, or another final state may lie close by, and this shift is less sure.", "shift_eV": {"r²SCAN": 0.83, "HSE06": 0.95}, "no_value": {"PBEsol": "With the core hole, the far atoms feel about half of the usual charge or less, by a rough test of ours. So unless a filled defect level is only polarised, the valence band may have given the defect much of an electron, leaving a hole spread over the cell, whose energy this cell can't give."}, "agreement_between_methods": "The two methods agree on the sign. They span 0.12 eV, or 13% of their mean size.", "parts_in_r²SCAN_eV": {"initial_state": 0.85, "screening": -0.02}, "alignment_and_images_included_in_r²SCAN_eV": 0.17, "reference_sites_in_r²SCAN": [{"neighbours": "4 Ge at 2.45 Å", "Bader_charge_e": 0.0}]}], "structure_in_r²SCAN": {"shape": "One In lies on a 4-fold site of Ge, with 3 Ge at 2.56 Å and 1 S at 2.68 Å. One S lies on a 4-fold site of Ge, with 3 Ge at 2.46 to 2.47 Å and 1 In at 2.68 Å. Those two atoms are 2.68 Å apart.", "largest_force_eV_per_Å": 0.02, "triplet_above_the_closed_shell_at_this_structure_and_k_point_eV": 0.59, "references": {"In_Ge(-1)": "One In lies on a 4-fold site of Ge, with 4 Ge at 2.55 to 2.56 Å.", "S_Ge(0)": "One S lies between the sites, with 3 Ge at 2.38 Å. A 4-fold site of Ge is empty, 1.08 Å from the S."}, "primitive_cell_Å": ["0.0000 2.8289 -2.8289", "-2.8285 -2.8288 0.0000", "0.0000 2.8289 2.8289"], "supercell_matrix": [[3, 6, 3], [3, 0, 3], [3, 0, -3]], "nearest_image_Å": 17}, "run_times": ["r²SCAN relaxation in VASP, with core levels and a triplet's single point, 3 runs (216 atoms): 946 to 1,543 s each on 16 vCPUs (AMD EPYC, Intel Xeon).", "r²SCAN relaxation of the perfect cell in VASP, with core levels (216 atoms): 403 s on 16 vCPUs (AMD EPYC).", "r²SCAN single point in VASP, and its Bader charges in critic2, 4 runs (216 atoms): 724 to 1,464 s each on 16 vCPUs (AMD EPYC, Intel Xeon).", "r²SCAN single points without a core hole and with each, in VASP, from a semilocal warm-up, 5 runs (216 atoms): 935 to 2,923 s each on 16 vCPUs (AMD EPYC, Intel Xeon).", "HSE06 single point without a core hole, in VASP, from a semilocal warm-up, 6 runs (216 atoms): 1,335 to 2,412 s each on 16 vCPUs (AMD EPYC, Intel Xeon).", "HSE06 single point with a core hole, in VASP, from a semilocal warm-up, 6 runs (216 atoms): 1,500 to 2,260 s each on 16 vCPUs (AMD EPYC, Intel Xeon).", "PBEsol single points without a core hole and with each, in VASP, from a semilocal warm-up, 5 runs (216 atoms): 379 to 1,198 s each on 16 vCPUs (AMD EPYC, Intel Xeon).", "PBEsol single point without a core hole, in VASP, from a semilocal warm-up (216 atoms): 180 s on 16 vCPUs (AMD EPYC)."]}